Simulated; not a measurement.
{"formula": "Ca4AlSn3", "space_group": "Pmm2", "property": "relaxed structure and formation energy", "method": {"name": "r²SCAN", "program": "dft", "known_error": "On alloys and other crystals with few anions or none in our tests, it missed measured formation enthalpies by 0.05 eV per atom and volumes by 1.5% on average. Its competing phases and elements may have used any of our builds. Put on one zero, their energies agreed within 0.13 meV per atom in nine of ten, but about one magnetic run in fifty ended in another state."}, "notes": ["A learned potential took the relaxation's first steps, and DFT finished it. No distortion of lower symmetry was looked for, except any that an order of spins or orbitals brings, so the crystal may be unstable against one.", "The values with spin–orbit coupling rest on a further run, with no atom moved. All the others leave it out.", "The hull is built from a list of measured and predicted phases of these elements, in the same method. Most of those were relaxed by a learned potential and then loosely by DFT, which in a few left the potential's cell as it was.", "The states at the Fermi level are averaged over about 0.1 eV.", "A label such as Ca1 counts that element's sites, in the structure's order.", "The formation energy is relative to fcc Ca, fcc Al and grey Sn.", "Our list of phases has no other structure of this formula, so none was compared.", "r²SCAN puts grey tin, the reference for Sn, about 0.1 eV per atom too far below white tin, the metal (against the real difference in Mehl et al., arXiv:2010.07168). So a metal's formation energy can be about 0.1 eV too high for each Sn atom, as our fit to measured intermetallics also finds, with a wide scatter. That changes its energy above the hull only where elemental Sn is a competing phase."], "values": {"formation_energy_eV_per_atom": -0.657, "energy_above_hull_meV_per_atom": 23, "cohesive_energy_eV_per_atom": 3.37, "band_gap_eV": 0.0, "states_at_fermi_level_per_eV_per_atom": 0.25, "unenhanced_sommerfeld_coefficient_mJ_per_K2_per_mol_of_atoms": 0.58, "density_g_per_cm3": 3.77, "volume_Å3_per_atom": 29.89, "magnetic_order": "none", "formation_energy_with_spin_orbit_eV_per_atom": -0.659, "band_gap_with_spin_orbit_eV": 0.0, "states_at_fermi_level_with_spin_orbit_per_eV_per_atom": 0.25, "dimensions_of_bonding": 3, "is_polar": true, "nearest_neighbours_Å": {"Al–Sn": 2.79, "Sn–Sn": 2.9, "Ca–Sn": 3.24, "Ca–Al": 3.28}, "neighbours": {"Ca1": "1 Al at 3.28 Å, 6 Sn (4 at 3.30 and 2 at 3.48 Å) and 2 Ca at 3.84 Å", "Ca2": "5 Sn (1 at 3.25 and 4 at 3.30 Å), 2 Al at 3.36 Å and 2 Ca at 3.76 Å", "Ca3": "7 Sn (1 at 3.29, 4 at 3.30 and 2 at 3.46 Å) and 2 Ca at 3.84 Å", "Ca4": "3 Sn (1 at 3.24 and 2 at 3.38 Å), 4 Al at 3.31 Å and 2 Ca at 3.76 Å", "Al": "2 Sn at 2.79 Å (104° apart) and 7 Ca (1 at 3.28, 4 at 3.31 and 2 at 3.36 Å)", "Sn1 and Sn3": "2 Sn at 2.90 Å (98° apart) and 7 Ca at 3.24 to 3.48 Å", "Sn2": "2 Al at 2.79 Å (104° apart) and 7 Ca (1 at 3.29, 4 at 3.30 and 2 at 3.38 Å)"}, "lowest_mixture_of_other_formulas": [{"formula": "CaSn", "space_group": "Cmcm", "share_of_atoms": 0.625, "formation_energy_eV_per_atom": -0.75, "structure_is_from": "the Materials Project"}, {"formula": "CaAl2", "space_group": "Fd-3m", "share_of_atoms": 0.188, "formation_energy_eV_per_atom": -0.363, "structure_is_from": "the Materials Project"}, {"formula": "Ca2Sn", "space_group": "Pnma", "share_of_atoms": 0.188, "formation_energy_eV_per_atom": -0.766, "structure_is_from": "the Materials Project"}], "energy_above_that_mixture_meV_per_atom": 23}, "structure": {"cell": {"a": 4.39, "b": 4.761, "c": 11.439}, "sites": [["Ca", "1a", 0, 0, 0], ["Ca", "1b", 0, 0.5, 0.4942], ["Ca", "1c", 0.5, 0, 0.7245], ["Ca", "1d", 0.5, 0.5, 0.2276], ["Al", "1a", 0, 0, 0.2868], ["Sn", "1b", 0, 0.5, 0.7783], ["Sn", "1c", 0.5, 0, 0.4372], ["Sn", "1d", 0.5, 0.5, 0.944]], "relaxed_in": "r²SCAN", "before_relaxation": {"source": "a guess, made by putting other elements into a known structure and scaling its cell", "space_group": "Pmm2", "cell": {"a": 4.39, "b": 4.745, "c": 11.406}, "sites": [["Ca", "1a", 0, 0, 0], ["Ca", "1b", 0, 0.5, 0.4868], ["Ca", "1c", 0.5, 0, 0.7185], ["Ca", "1d", 0.5, 0.5, 0.2249], ["Al", "1a", 0, 0, 0.2774], ["Sn", "1b", 0, 0.5, 0.7741], ["Sn", "1c", 0.5, 0, 0.4308], ["Sn", "1d", 0.5, 0.5, 0.9401]]}}, "notes_on_the_results": {"notes": ["No moments survive from a start with parallel spins."]}, "run_times": {"relaxation_and_ground_state": ["The learned potential PET-MAD, first guess at the structure, which DFT may not use (8 atoms): 10 s on 4 vCPUs (Intel Xeon).", "r²SCAN single point, 4 runs (8 atoms): from 17 s (128 k-points, light settings) to 48 s (384 k-points) on 4 vCPUs (Intel Xeon), summing to 2.5 min.", "r²SCAN relaxation (8 atoms, 168 k-points, 6 steps): 10 s on 16 vCPUs (AMD EPYC).", "r²SCAN single point with band energies (8 atoms, 192 k-points, bands at 186 k-points): 19 s on 16 vCPUs (Intel Xeon).", "r²SCAN single point with density of states (8 atoms, 108 k-points, 864-point k-mesh for the density of states): 13 s on 16 vCPUs (Intel Xeon).", "r²SCAN+SOC single point with density of states (8 atoms, 108 k-points, 864-point k-mesh for the density of states): 90 s on 16 vCPUs (Intel Xeon).", "Together these used 46 vCPU-minutes."]}}